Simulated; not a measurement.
{"formula": "Ca4TbO(BO3)3", "space_group": "Cm", "property": "dielectric response", "method": {"name": "r²SCAN perturbation theory, at 0 K", "program": "our DFT code", "known_error": "In our tests against measurements, in r²SCAN, electronic permittivities of main-group and closed-shell compounds were typically 4% too high (65 crystals), and static ones under 20 were 4% off (85, mostly measured at room temperature); in oxides with 4f in the core, three electronic ones were within 7% and four static ones under 30 were 1 to 22% off."}, "notes": ["The indices and the reflectance, at normal incidence, hold well below the gap and above the vibrations, and the polarisability is by Clausius and Mossotti's relation. A single permittivity is a mean over directions, and the single index and the reflectance follow from the mean electronic permittivity. The principal indices are listed lowest first, and the birefringence is their spread.", "Tensors have x along a and y in the plane of a and b, and a Born tensor is that of the atom at its site's listed position, with a row for each direction of the field. An element's sites are numbered in the structure's order.", "The listed frequencies are harmonic, at Γ and transverse, with each degenerate set given once. Stability away from Γ wasn't calculated.", "The static permittivity is for a cell that keeps its shape, so it leaves out any part from a piezoelectric strain.", "The remaining notes are on the crystal's structure and ground state.", "Tb is calculated as trivalent, with its 4f electrons held in the core, so their moment and levels are left out. Its PAW file is pslibrary's, regenerated with an added f projector that was set by agreement with VASP.", "Tb's filled 4f level can really lie above the anions' bands, and narrow the gap greatly.", "The gap in r²SCAN is usually too narrow, unless a real 4f level lies inside it."], "values": {"static_permittivity": 10.2, "electronic_permittivity": 3.03, "ionic_permittivity": 7.21, "refractive_index": 1.74, "principal_refractive_indices": [1.719, 1.748, 1.755], "birefringence": 0.036, "reflectance_below_the_gap": 0.073, "electronic_polarisability_Å3_per_formula_unit": 21.5, "static_permittivity_tensor": [[8.97, 0, 0.94], [0, 11.6, 0], [0.94, 0, 10.2]], "electronic_permittivity_tensor": [[3.06, 0, 0.05], [0, 3.06, 0], [0.05, 0, 2.98]], "born_charges_e": [{"site": "Ca1", "mean": 2.43, "tensor": [[2.52, -0.13, 0.05], [-0.11, 2.35, -0.01], [0.06, -0.05, 2.42]]}, {"site": "Ca2", "mean": 2.38, "tensor": [[2.38, -0.12, 0.03], [-0.1, 2.41, -0.07], [0.02, -0.05, 2.34]]}, {"site": "Tb", "mean": 3.72, "tensor": [[3.28, 0, -0.29], [0, 3.58, 0], [-0.24, 0, 4.29]]}, {"site": "B1", "mean": 2.09, "tensor": [[2.88, 0, 0.6], [0, 2.83, 0], [0.53, 0, 0.55]]}, {"site": "B2", "mean": 1.94, "tensor": [[2.31, -0.38, 0.54], [-0.42, 2.22, 0.78], [0.55, 0.77, 1.3]]}, {"site": "O1", "mean": -2.32, "tensor": [[-2.33, 0, 0.1], [0, -1.89, 0], [0.08, 0, -2.75]]}, {"site": "O2", "mean": -2.04, "tensor": [[-2.88, 0, -0.24], [0, -1.45, 0], [-0.2, 0, -1.8]]}, {"site": "O3", "mean": -1.85, "tensor": [[-2.05, -0.22, -0.45], [-0.21, -1.73, -0.13], [-0.44, -0.13, -1.78]]}, {"site": "O4", "mean": -1.88, "tensor": [[-1.97, 0.41, -0.15], [0.4, -2.31, 0.11], [-0.14, 0.08, -1.36]]}, {"site": "O5", "mean": -1.86, "tensor": [[-1.63, 0.01, -0.1], [0.01, -2.3, -0.48], [-0.1, -0.5, -1.65]]}, {"site": "O6", "mean": -1.88, "tensor": [[-2.04, 0.3, 0], [0.28, -2.17, -0.19], [-0.03, -0.12, -1.42]]}], "infrared_active_frequencies_cm-1": [50, 95, 106, 112, 127, 134, 143, 152, 162, 174, 198, 212, 237, 243, 246, 248, 253, 260, 271, 281, 293, 295, 298, 301, 302, 308, 311, 322, 329, 338, 379, 389, 464, 589, 597, 601, 610, 622, 630, 738, 745, 747, 937, 939, 950, 1231, 1257, 1272, 1291, 1314, 1354], "permittivity_that_each_adds": [0.02, 0.36, 0.0, 0.26, 0.07, 0.93, 0.04, 0.11, 0.16, 0.42, 0.21, 0.25, 0.25, 0.49, 0.02, 0.06, 0.65, 0.05, 0.02, 0.21, 0.22, 0.01, 0.46, 0.07, 0.01, 0.14, 0.0, 0.66, 0.26, 0.05, 0.03, 0.19, 0.08, 0.01, 0.0, 0.0, 0.01, 0.0, 0.01, 0.02, 0.01, 0.04, 0.0, 0.0, 0.0, 0.11, 0.15, 0.09, 0.0, 0.0, 0.0], "other_optical_frequencies_cm-1": [], "highest_polar_longitudinal_frequency_cm-1": 1363}, "structure": {"cell": {"a": 8.064, "b": 15.968, "c": 3.536, "beta": 101.28}, "sites": [["Ca", "4b", 0, 0.1122, 0], ["Ca", "4b", 0.1215, 0.3171, 0.3268], ["Tb", "2a", 0.3605, 0, 0.6739], ["B", "2a", 0.7324, 0, 0.3723], ["B", "4b", 0.309, 0.1938, 0.7545], ["O", "2a", 0.1879, 0, 0.0945], ["O", "2a", 0.5581, 0, 0.2757], ["O", "4b", 0.1508, 0.1722, 0.5574], ["O", "4b", 0.3188, 0.4252, 0.4205], ["O", "4b", 0.3298, 0.2683, 0.9521], ["O", "4b", 0.4458, 0.1414, 0.75]], "relaxed_in": "r²SCAN", "starting_structure": "a calculated one from the Open Quantum Materials Database"}, "ground_state": {"method": "r²SCAN", "program": "our DFT code", "energy_above_hull_meV_per_atom": 2, "magnetic_order_without_4f_moments": "none"}, "notes_on_the_results": {"notes": ["Of the 7.21 that the ions add to the mean permittivity, 0.93 comes from the vibration at 134 cm⁻¹ (kinetic energy 46% O and 44% Ca), 0.66 from that at 322 cm⁻¹ (60% O and 33% Ca) and 0.65 from that at 253 cm⁻¹ (73% O, 13% Ca and 11% B). The lowest vibration that adds 0.1 or more is at 95 cm⁻¹ (52% Tb, 27% O and 18% Ca), and adds 0.36. The polar vibrations' mean frequency, weighted by what each adds and taken over inverse squares, is 188 cm⁻¹.", "The lowest optical vibration's kinetic energy is 48% O, 29% Ca and 23% Tb, and the highest one's 70% B and 29% O."]}, "run_times": {"this_property": ["Our DFT code, r²SCAN DFPT Γ-point phonons, permittivity and Born charges with their ground state (18 atoms, 48 k-points): 8.3 min on 16 vCPUs (AMD EPYC)."]}}